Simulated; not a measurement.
{"formula": "Li2ZrO3", "space_group": "C2/c", "property": "Seebeck coefficient against doping and temperature", "of": {"carriers": "electrons"}, "method": {"name": "Boltzmann equation at a constant relaxation time, on r²SCAN's bands with spin–orbit coupling", "program": "The DFT code and BoltzTraP2 26.3.1", "known_error": "In our only tests with gaps over 1 eV in r²SCAN, on three oxides and TiCoSb, whose gaps reach 2.2 eV, it fell short of all 14 measured coefficients, typically by a third."}, "notes": ["BoltzTraP2 interpolated the bands from 362 k-points that symmetry leaves distinct, and misses further points near the edges by about 1 meV.", "Each mass is that of one parabolic band with as many electrons and the same conductivity or Seebeck coefficient.", "The values without an axis are for grains of all orientations side by side. In so low a symmetry the axes are the conductivity's principal ones, which are found anew at each doping and temperature.", "While one sign of carrier conducts, the coefficient depends on how the relaxation time changes with energy, and not on its length. The second set of values has scattering in proportion to the density of states, which in doped crystals missed measurements by more, nearly always falling short, and sometimes had the wrong sign.", "Doping only moves the Fermi level in the static crystal's bands, which is crude at 10²¹ per cm³. Phonon drag and polarons are left out, and whether the crystal can be so doped or so heated isn't calculated.", "The remaining notes are on the crystal's structure and ground state.", "The gap in r²SCAN is typically 20 to 30% too narrow, by our tests."], "caution": "Some of these results are doubtful; see the notes after them.", "values": {"net_doping_per_cm3": [1e+18, 1e+19, 1e+20, 1e+21], "seebeck_coefficient_microvolt_per_K": {"300 K": [-486, -291, -121, -57], "600 K": [-596, -400, -217, -99], "900 K": [-674, -476, -287, -135]}, "seebeck_coefficient_with_scattering_by_density_of_states_microvolt_per_K": {"300 K": [-432, -240, -78, -8], "600 K": [-520, -323, -137, -22], "900 K": [-578, -380, -189, -48]}, "seebeck_coefficient_by_axis_microvolt_per_K": {"best conducting": {"300 K": [-487, -292, -121, -55], "600 K": [-596, -399, -216, -99], "900 K": [-673, -475, -286, -135]}, "second": {"300 K": [-485, -290, -120, -54], "600 K": [-593, -396, -213, -94], "900 K": [-668, -470, -280, -128]}, "third": {"300 K": [-485, -290, -123, -68], "600 K": [-612, -416, -237, -113], "900 K": [-698, -500, -310, -149]}}, "conductivity_over_relaxation_time_1e18_per_ohm_m_s": {"300 K": [0.035, 0.35, 3.4, 28], "600 K": [0.033, 0.33, 3.2, 26], "900 K": [0.029, 0.29, 2.9, 24]}, "conductivity_over_relaxation_time_by_axis_1e18_per_ohm_m_s": {"best conducting": {"300 K": [0.053, 0.53, 5.1, 40], "600 K": [0.049, 0.49, 4.8, 38], "900 K": [0.044, 0.44, 4.3, 36]}, "second": {"300 K": [0.042, 0.42, 4.1, 31], "600 K": [0.039, 0.39, 3.7, 29], "900 K": [0.034, 0.34, 3.3, 27]}, "third": {"300 K": [0.011, 0.11, 1.1, 12], "600 K": [0.011, 0.11, 1.1, 11], "900 K": [0.011, 0.11, 1.1, 10]}}, "fermi_level_above_the_conduction_band_bottom_eV": {"300 K": [-0.08, -0.02, 0.07, 0.27], "600 K": [-0.22, -0.1, 0.04, 0.25], "900 K": [-0.39, -0.21, -0.02, 0.22]}, "conductivity_mass_in_electron_masses": {"300 K": [0.8, 0.8, 0.82, 1.0], "600 K": [0.86, 0.86, 0.88, 1.1], "900 K": [0.96, 0.96, 0.98, 1.2]}, "seebeck_mass_in_electron_masses": {"300 K": [0.94, 0.95, 0.98, 1.9], "600 K": [1.1, 1.1, 1.2, 1.8], "900 K": [1.3, 1.4, 1.4, 1.7]}, "highest_power_factor_over_relaxation_time_1e10_W_per_m_K2_s": {"300 K": 9.0, "600 K": 26, "900 K": 44}, "doping_at_that_power_factor_per_cm3": {"300 K": 9e+20, "600 K": 9e+20, "900 K": 1e+21}, "seebeck_coefficient_at_that_power_factor_microvolt_per_K": {"300 K": -60, "600 K": -104, "900 K": -135}, "with_a_coefficient_of_at_least_100_microvolt_per_K": {"highest_power_factor_over_relaxation_time_1e10_W_per_m_K2_s": {"300 K": 5.0}, "doping_at_that_power_factor_per_cm3": {"300 K": 1e+20}, "seebeck_coefficient_at_that_power_factor_microvolt_per_K": {"300 K": -101}}, "gap_of_these_bands_eV": 4.47}, "structure": {"cell": {"a": 5.371, "b": 9.034, "c": 5.397, "beta": 112.03}, "sites": [["Li", "4e", 0, 0.2413, 0.25], ["Li", "4e", 0, 0.925, 0.25], ["Zr", "4e", 0, 0.5913, 0.25], ["O", "4c", 0.25, 0.25, 0], ["O", "8f", 0.2309, 0.4243, 0.5127]], "relaxed_in": "r²SCAN", "starting_structure": "a calculated one from the Materials Project"}, "ground_state": {"method": "r²SCAN", "program": "dft", "energy_above_hull_meV_per_atom": 0, "magnetic_order": "none"}, "notes_on_the_results": {"notes": ["The bands have a gap of 4.47 eV, against a gap of 4.47 eV without spin–orbit coupling.", "Within 0.3 eV of their bottom, the conduction bands have minima at the zone-boundary point k = (0, 1, 0) (one valley) and at the zone-boundary point k = (0.5, 0.5, −0.5) (2 valleys, 0.19 eV higher). Here k is in the reciprocal axes of the conventional cell. Valleys with a barrier of under 15 meV between them count as one.", "The highest power factor is sought among the dopings of 10¹⁷ to 10²¹ per cm³ that give the coefficient the carriers' own sign, and leave the Fermi level within 0.5 eV of the gap. At 900 K it is still rising at one of those limits. At 300 K its coefficient is under 100 μV/K in size, so the carriers' own conduction of heat would leave a poor thermoelectric."]}, "run_times": {"this_property": ["r²SCAN+SOC single point with band energies, 3 runs (12 atoms, 84 k-points): from 10 s (bands at 53 k-points) to 21 s (bands at 247 k-points) on 16 vCPUs (AMD EPYC), summing to 42 s.", "BoltzTraP2, band interpolation and Boltzmann transport (12 atoms, 11 bands, 362 irreducible k-points): 10 s on 4 vCPUs (Intel Xeon).", "BoltzTraP2, band interpolation and search for valleys (12 atoms, 11 bands, 362 irreducible k-points): 4 s on 4 vCPUs (Intel Xeon).", "Together these used 12 vCPU-minutes."]}}